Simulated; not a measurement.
{"formula": "Cd2TeSe", "space_group": "P-4m2", "property": "point defect", "of": {"defect": "F on Te's site"}, "method": {"name": "HSE06 supercell at one k-point, with the atoms held where r²SCAN+rVV10 left them after a search in PBEsol, and corrected for its size", "program": "VASP 6.6.1, with our DFT code for the band gap and the permittivities, and pydefect 0.10.1 for the correction", "known_error": "Twenty donors' levels were 0.13 eV from measured ones on average, but the eight deeper than 0.1 eV were 0.3 off and the worst 1.2."}, "notes": ["Charges from +1 to −1 were calculated, in a supercell of 48 atoms whose images lie 11.8 Å apart. There, at one mean-value k-point, away from Γ, VASP relaxed eleven defect structures with PBEsol, and then, with r²SCAN+rVV10, the best at each charge that the defect held. A relaxation stops, often at its first step in the second functional, once it is predicted to gain under 4 meV more in the first or 8 meV in the second, and that gain is counted. One that runs out of steps may have up to 50 meV left. The size correction (after Kumagai and Oba) uses a static permittivity of 10.3 to 10.4 by axis.", "Only the nearest neighbours are listed, so longer bonds may be left out.", "A shallow level's depth isn't the hybrid's own, since the model takes its mass and permittivity from the study in r²SCAN.", "The remaining notes are on the crystal's structure and ground state.", "Without spin–orbit coupling, a narrow gap in r²SCAN+rVV10 of a compound of Sb, Te, Hg or Tl can be too wide as well as too narrow.", "With spin–orbit coupling a gap in r²SCAN+rVV10 is usually too narrow, so it needn't be nearer the real one than the gap without."], "values": {"host_band_gap_eV": 1.35, "stable_charges": [1, 0], "transition_levels": [{"charges": "+1/0", "above_valence_band_eV": 1.34, "below_conduction_band_eV": 0.01, "kind": "shallow donor"}]}, "structure": {"cell": {"a": 4.47, "c": 6.284}, "sites": [["Cd", "2g", 0, 0.5, 0.2679], ["Te", "1a", 0, 0, 0], ["Se", "1c", 0.5, 0.5, 0.5]], "relaxed_in": "r²SCAN+rVV10", "starting_structure": "a calculated one from the Materials Project"}, "ground_state": {"method": "r²SCAN+rVV10", "program": "our DFT code", "energy_above_hull_meV_per_atom": 15, "magnetic_order": "none"}, "notes_on_the_results": {"notes": ["VASP then ran HSE06 on three of the defect's structures and on the perfect cell, with the atoms held. Those are the states that were stable in r²SCAN or might become so, and the hybrid hasn't tested any other charge. The valence-band top is the perfect cell's highest level, moved by r²SCAN's step from its k-point to the true top, and the gap of 1.4 eV is HSE06's by our DFT code. These values leave out spin–orbit coupling, which narrows the ground state's gap by 0.22 eV.", "As the Fermi level rises through the gap, the defect's charge goes from +1 to 0. (+1/0) is shallow: no deeper state of its electron was found, and a hydrogen-like model with a calculated band mass of 0.11 free-electron masses binds it by roughly 0.014 eV. No negative state was found to be stable in the gap (though −1 misses by only 0.02 eV).", "Counting from the valence-band top, the study from r²SCAN+rVV10's energies, in the same gap, has (+1/−1) at 1.11 eV.", "At a charge of +1, it has 2 Cd at 2.19 Å, where Te had 4 Cd at 2.80 Å (of which 2 Cd are now 3.81 to 3.98 Å away), and lies 0.9 Å off the site."]}, "run_times": {"this_property": ["Our DFT code, r²SCAN single point, 2 runs (4 atoms): 7 s (72 k-points) and 9 s (294 k-points) on 4 vCPUs (AMD EPYC).", "Our DFT code, r²SCAN single point with band energies, 3 runs (4 atoms, 245 k-points): from 7 s (bands at 3 k-points) to 16 s (bands at 100 k-points) on 4 vCPUs (AMD EPYC), summing to 33 s.", "Our DFT code, HSE06 single point (4 atoms, 108 k-points): 19 s on 16 vCPUs (AMD EPYC).", "Our DFT code, r²SCAN DFPT Γ-point phonons, permittivity and Born charges with their ground state (4 atoms, 245 k-points, 1,296-point k-mesh for the density and further k-points of its own for the field's response): 25 s on 16 vCPUs (AMD EPYC).", "pydefect, finite-size charge corrections, 11 runs: 2 to 3 s each on 4 vCPUs, summing to 23 s.", "Its runs, timed or not, include those on the perfect crystal, and the semilocal search for the defect's structures."]}}